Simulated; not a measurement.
{"formula": "La2PdPt6B", "space_group": "R-3m", "property": "optical response and colour of a metal", "method": {"name": "r²SCAN", "program": "dft", "known_error": "In our tests on 21 metals, its reflectance near 633 nm missed the measured one by 4 percentage points in the median, but by 19 to 28 in copper, TiN and AuAl₂, and in an earlier test by 38 in VN."}, "notes": ["The spectrum is that of independent particles, without local fields or spin–orbit coupling. The free electrons' damping isn't calculated, but taken as 0.1 eV. The transitions between bands are smeared by 0.1 eV, and their lifetimes, which would smooth peaks and dips, are left out.", "A reflectance is a flat surface's at normal incidence, and the colour is that of its mirror reflection in daylight. They and ε are means over polarisations. The film is free-standing and has that mean ε, and the sunlight is AM1.5G. The sphere is far smaller than the wavelength, and a value for a range is a mean over photon energy.", "r²SCAN misplaces the f levels of La, so the transitions from or to them are unreliable.", "The lowest plasmon is taken as the first energy at which ε₁ rises through zero with an ε₂ under 2, or under 5 if that zero is sharp. The strongest peak of energy loss can lie far higher. Over 8 eV ε₁ often grazes zero, so the plasmon can be many eV wide, and another zero could have counted. Its energy hasn't been tested against measurement."], "values": {"unscreened_plasma_energy_of_free_electrons_eV": 3.66, "least_unscreened_plasma_energy_over_polarisations_eV": 3.49, "polarisation_of_plasmon_and_onset": "along c", "lowest_plasmon_eV": 9.24, "interband_onset_eV": null, "reflectance_percent": {"450 nm": 46, "550 nm": 53, "633 nm": 55, "650 nm": 55}, "permittivity_at_633_nm": {"ε1": -0.18, "ε2": 20}, "interband_ε2": {"0.5 eV": 55, "0.75 eV": 45, "1 eV": 29, "1.25 eV": 23, "1.5 eV": 22, "2 eV": 20, "3 eV": 12, "5 eV": 7.7}, "plasmonic_quality_−ε1/ε2_at_633_nm": 0.01, "colour_CIELAB": {"L*": 78, "a*": -1, "b*": 7, "C*": 7}, "sunlight_absorbed_by_an_opaque_piece_percent": 43, "daylight_through_a_10_nm_film_percent": 25, "width_of_hyperbolic_range_eV": 0.0, "absorption_of_a_small_sphere_in_water_um2_per_um3": {"400 to 700 nm": 17, "700 to 1350 nm": 5.5}, "mean_interband_ε2_from_800_to_2500_nm": 33}, "structure": {"cell": {"a": 5.61, "c": 20.664}, "sites": [["La", "6c", 0, 0, 0.2876], ["Pd", "3a", 0, 0, 0], ["Pt", "18h", 0.1613, 0.8387, 0.1055], ["B", "3b", 0, 0, 0.5]], "relaxed_in": "r²SCAN", "starting_structure": "a calculated one from the Alexandria database"}, "ground_state": {"method": "r²SCAN", "program": "dft", "energy_above_hull_meV_per_atom": 71, "magnetic_order": "none"}, "notes_on_the_results": {"notes": ["The free electrons' plasma energy is 3.66 eV (3.5 across c and 4.0 along c). The plasmon is given for light polarised along c, where the crystal conducts best. That polarisation's ε₁ first rises through zero at 2.76 eV, but with an ε₂ of 9.3 that is too damped to count as a plasmon. The lowest zero that is sharp, or has little loss, is the plasmon at 9.24 eV.", "For light polarised along c, the ε₂ of the transitions between bands is already over 1 at 0.3 eV, the lowest energy that is looked at, so no onset is given. A clear window, in which it stays under 1 just above the plasmon, is looked for only where the plasmon lies under 5 eV.", "At 633 nm, by axis, ε is 2.3 + 23i across c and −5.2 + 16i along c. Depending on the polarisation, it reflects 54% across c and 57% along c, a contrast of 3 points.", "The absorption of a small sphere of it in water has no strong, clear peak between 0.5 and 5 eV, but rises to 59 μm² per μm³ by 5 eV. The sphere's plasmon needs ε₁ near −3.5 and a small ε₂.", "From 1.13 eV to 2.32 eV, ε₁ is negative for one polarisation and positive for another, and that is the widest of several such stretches. But to count as hyperbolic it has to be larger in size than ε₂ in both, and no such range is 0.05 eV wide. Within that stretch it comes nearest at 1.48 eV, where ε is 8.8 + 23i across c and −8.8 + 20i along c."]}, "run_times": {"this_property": ["r²SCAN single point with independent-particle optics (10 atoms, 320 k-points, 191 bands, k·p interpolation between the k-points): 2.4 min on 4 vCPUs (Intel Xeon)."]}}